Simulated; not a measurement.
{"subject": "Diffusion of Cl along the coincidence interface of Cu(111) with W(110)", "series": ["Solutes and the host's own atoms diffusing along the coincidence interface of Cu(111) with W(110), in which the moving element changes", "Diffusion of Cl along interfaces of Cu (fcc), in which the liner or cap changes"], "method": "Plane-wave PAW r²SCAN in our DFT code, at a cutoff of 450 eV, with no spin–orbit coupling, zero-point energy, tunnelling or entropy. The periodic cell has 184 sites and one defect, 8.8 Å from its images. Its size is fixed, as are the atoms at its second interface, 12.6 Å away through the Cu and 9.0 Å on the other side. The perfect crystal's cell has 108 sites, and meshes that are about as dense. A learned potential proposed the defect's forms and the hops between them, some of several atoms at once, from 4.5 Å into the Cu, where heights are negative, to 1.0 Å beyond the interface. The guest wasn't tried on the sites of the W or inside that, where it may lie lower. An optimiser of ours then relaxed on r²SCAN's forces the forms that might be lowest, and the forms and saddles of the lowest routes, aiming at 0.03 eV/Å, on 3 k-points and with a Gaussian smearing of 0.25 eV. Those runs had no spin. It passed by those of the host's hops that the potential, corrected by the case's DFT results, put about 0.3 eV or more under their route's top. Hops in which atoms pass from site to site in a ring round the cell were left out. Each relaxed hop was traced from end to end, in steps that move no atom by more than about 1 Å, so a short one may have no points but its ends and its top. No frequencies were calculated. Each energy is a single point on 24 k-points, with a search for lower electronic states, extrapolated from a smearing of 0.15 eV. There the program solves a few k-points and interpolates to the rest, and the search's trials take a coarser mesh. The other methods are such single points on r²SCAN's deciding structures, on 24 k-points, scaled to their own volume of Cu: PBEsol (390 eV, lengths × 0.9964) and RPBE (390 eV, lengths × 1.0269). Lengths, charges and moments are r²SCAN's. A route is a chain of hops that carries Cl on without end, at least partly along the named direction, and its migration barrier is its highest point over that defect's lowest form. A guest and its vacancy or extra atom travel together, within about half the cell's width, so routes on which they part are left out. Each activation energy counts from the lowest state in its own cell, so where the interface binds the mover it can have a higher one than the crystal and still carry more. An activation energy adds the cost of forming that defect from the lowest state of Cl in the same cell, with the host's atoms taken from or given to the perfect crystal.", "known_errors": "In random cases without a gap, a second search, twice as hard and on another potential, changed the easiest direction's value by 0.03 eV on average (2% of the mean value), and by over 0.1 eV in 4 of 32, and the other direction's by 0.02 eV on average (1% of the mean value), and by over 0.1 eV in 3 of 32. In tests, mostly of metals' grain boundaries, a new search in a cell of about twice the area changed the easiest direction's value by 0.15 eV on average (8% of the mean value), and by over 0.1 eV in 7 of 12, and the other direction's by 0.13 eV on average (6% of the mean value), and by over 0.1 eV in 3 of 11. One ordered boundary or interface at 0 K isn't a real one, which is more disordered and has many routes.", "lab_check": "This sort missed its lab check, of activation energies along wires' interfaces. Differences between liners or caps were off by 0.39 eV, or 128% of their measured size. Real liners and caps are often amorphous, and ours are crystals.", "clean_interface": {"method": "r²SCAN", "surface_cells_of_wire_and_partner": [10, 8], "angle_between_their_shortest_lattice_vectors_deg": 5.3, "wire_strain_percent": 0, "partner_principal_strains_percent": [-0.3, -2.3], "wire_thickness_A": 12.6, "partner_thickness_A": 9.0, "wire_atoms_in_a_full_layer": 20, "wire_atoms_added_at_the_interface": 0, "wires_outer_layers": [{"atoms": 20, "spacing_from_the_partners_first_layer_A": 2.25}], "pairs_across_the_interface": {"Cu-W": {"shortest_A": 2.62, "within_3.53_A": {"pairs_per_nm2": 57.8, "mean_A": 2.87}}}, "work_of_separation_J_m2": 3.78, "work_of_parting_one_layer_within_the_wire_J_m2": 3.18, "found_by": "learned potentials' searches over translations and the number of the wire's atoms, with the lowest forms relaxed in r²SCAN. The orientation and termination were chosen, and the interface was kept sharp."}, "in_the_perfect_crystal": [{"defect": "Cl on a site", "searched": {"PET-MAD": {"starts": 5, "forms": 1}, "r²SCAN": {"forms": 1}}, "forms": [{"form": "A", "Cl": {"neighbours_A": {"Cu": [2.6, 2.6, 2.6, 2.61, 2.61, 2.61, 2.61, 2.62, 2.62, 2.62, 2.62, 2.62]}, "next_atom_beyond_those_A": 3.58, "Voronoi_volume_A3": 12.6, "from_the_nearest_Cu_site_A": 0.01, "Bader_charge_e": -0.61}, "over_the_lowest_form_eV": {"r²SCAN": 0.0}}], "lowest_form_over_the_lowest_state_of_Cl_here_eV": {"r²SCAN": 0.0, "PBEsol": 0.0, "RPBE": 0.0}}, {"defect": "Cl in place of Cu, with one Cu vacancy", "searched": {"PET-MAD": {"starts": 20, "forms": 5, "paths": 17}, "r²SCAN": {"forms": 2, "paths": 1, "further_tops_looked_at": 3}}, "forms": [{"form": "A", "Cl": {"neighbours_A": {"Cu": [2.33, 2.33, 2.33, 2.33]}, "next_atom_beyond_those_A": 2.82, "Voronoi_volume_A3": 15.1, "from_the_nearest_Cu_site_A": 1.17, "Bader_charge_e": -0.59}, "emptiest_Cu_site_before_it_was_emptied": {"neighbours_A": {"Cu": [2.53, 2.53, 2.53, 2.53, 2.53, 2.53, 2.53, 2.53, 2.53, 2.53, 2.53, 2.53]}, "next_atom_beyond_those_A": 3.58, "Voronoi_volume_A3": 11.4}, "nearest_atom_to_that_site_now_A": 1.36, "Cl_to_that_A": 1.36, "over_the_lowest_form_eV": {"r²SCAN": 0.0}}, {"form": "B", "Cl": {"neighbours_A": {"Cu": [2.58, 2.58, 2.59, 2.59, 2.6, 2.6, 2.61, 2.62, 2.63, 2.63, 2.67, 2.68]}, "next_atom_beyond_those_A": 3.56, "Voronoi_volume_A3": 12.6, "from_the_nearest_Cu_site_A": 0.04, "Bader_charge_e": -0.61}, "emptiest_Cu_site_before_it_was_emptied": {"neighbours_A": {"Cu": [2.53, 2.53, 2.53, 2.53, 2.53, 2.53, 2.53, 2.53, 2.53, 2.53, 2.53, 2.53]}, "next_atom_beyond_those_A": 3.58, "Voronoi_volume_A3": 11.4}, "nearest_atom_to_that_site_now_A": 2.43, "Cl_to_that_A": 4.42, "over_the_lowest_form_eV": {"r²SCAN": 0.86}}], "lowest_form_over_the_lowest_state_of_Cl_here_eV": {"r²SCAN": 0.28, "PBEsol": 0.47, "RPBE": 0.24}, "main_hops": [{"hop": 1, "between_forms": ["A", "B"], "atoms_that_move_A": [["Cu", 2.44], ["Cl", 1.21]], "Cl_at_the_top": {"neighbours_A": {"Cu": [2.37, 2.4, 2.42, 2.52, 2.59, 2.71, 2.75, 2.82, 2.86, 2.86, 2.94]}, "next_atom_beyond_those_A": 3.04, "Voronoi_volume_A3": 13.3, "Bader_charge_e": -0.6}, "top_over_its_two_ends_eV": {"r²SCAN": [1.16, 0.3]}, "top_over_the_lowest_form_eV": {"r²SCAN": 1.16}}], "lowest_route_in_any_direction": {"hops_in_a_repeat": 7, "repeat_A": 2.53, "highest_hop": 1, "migration_barrier_eV": {"r²SCAN": 1.16, "PBEsol": 1.12, "RPBE": 1.01}}}, {"defect": "Cl as an interstitial, or on a site beside an interstitial Cu atom", "not_calculated": "The learned potential put this defect's forms, and any routes that it found, over 1 eV above another's."}], "at_the_interface": [{"defect": "Cl on a site", "searched": {"PET-MAD": {"starts": 26, "forms": 10}, "r²SCAN": {"forms": 7}}, "forms": [{"form": "A", "Cl": {"height_A": -0.93, "neighbours_A": {"Cu": [2.42, 2.44, 2.6, 2.66, 2.77, 2.79, 2.79, 2.81, 2.84], "W": [2.47, 2.48]}, "next_atom_beyond_those_A": 3.37, "Voronoi_volume_A3": 13.2, "from_the_nearest_Cu_site_A": 0.25, "Bader_charge_e": -0.68}, "over_the_lowest_form_eV": {"r²SCAN": 0.0}}, {"form": "B", "Cl": {"height_A": -3.03, "neighbours_A": {"Cu": [2.49, 2.52, 2.53, 2.53, 2.61, 2.66, 2.68, 2.68, 2.69, 2.69, 2.74, 2.8]}, "next_atom_beyond_those_A": 3.44, "Voronoi_volume_A3": 12.8, "from_the_nearest_Cu_site_A": 0.15, "Bader_charge_e": -0.6}, "over_the_lowest_form_eV": {"r²SCAN": 0.03}}, {"form": "C", "Cl": {"height_A": -3.07, "neighbours_A": {"Cu": [2.46, 2.54, 2.55, 2.57, 2.57, 2.59, 2.62, 2.68, 2.72, 2.74, 2.74, 2.76]}, "next_atom_beyond_those_A": 3.44, "Voronoi_volume_A3": 12.7, "from_the_nearest_Cu_site_A": 0.13, "Bader_charge_e": -0.6}, "over_the_lowest_form_eV": {"r²SCAN": 0.08}}, {"form": "D", "Cl": {"height_A": -3.17, "neighbours_A": {"Cu": [2.48, 2.51, 2.56, 2.59, 2.6, 2.6, 2.64, 2.65, 2.66, 2.69, 2.69, 2.71]}, "next_atom_beyond_those_A": 3.51, "Voronoi_volume_A3": 12.6, "from_the_nearest_Cu_site_A": 0.08, "Bader_charge_e": -0.61}, "over_the_lowest_form_eV": {"r²SCAN": 0.16}}, {"form": "E", "Cl": {"height_A": -3.1, "neighbours_A": {"Cu": [2.46, 2.51, 2.52, 2.56, 2.61, 2.61, 2.63, 2.67, 2.68, 2.71, 2.74, 2.8]}, "next_atom_beyond_those_A": 3.48, "Voronoi_volume_A3": 12.7, "from_the_nearest_Cu_site_A": 0.17, "Bader_charge_e": -0.61}, "over_the_lowest_form_eV": {"r²SCAN": 0.17}}, {"form": "F", "Cl": {"height_A": -3.21, "neighbours_A": {"Cu": [2.53, 2.54, 2.56, 2.57, 2.58, 2.61, 2.62, 2.64, 2.64, 2.65, 2.69, 2.73]}, "next_atom_beyond_those_A": 3.54, "Voronoi_volume_A3": 12.6, "from_the_nearest_Cu_site_A": 0.05, "Bader_charge_e": -0.61}, "over_the_lowest_form_eV": {"r²SCAN": 0.18}}], "lowest_form_over_the_lowest_state_of_Cl_here_eV": {"r²SCAN": 0.0, "PBEsol": 0.0, "RPBE": 0.0}}, {"defect": "Cl in place of Cu, with one Cu vacancy", "searched": {"PET-MAD": {"starts": 292, "forms": 177, "paths": 501}, "r²SCAN": {"forms": 23, "paths": 15, "further_tops_looked_at": 32}}, "forms": [{"form": "A", "Cl": {"height_A": -0.68, "neighbours_A": {"Cu": [2.44, 2.62, 2.69], "W": [2.46, 2.49, 2.57]}, "next_atom_beyond_those_A": 3.07, "Voronoi_volume_A3": 15.9, "from_the_nearest_Cu_site_A": 0.85, "Bader_charge_e": -0.69}, "emptiest_Cu_site_before_it_was_emptied": {"height_A": -1.17, "neighbours_A": {"Cu": [2.38, 2.38, 2.49, 2.52, 2.53, 2.53, 2.54, 2.67, 2.67], "W": [2.65, 2.65]}, "next_atom_beyond_those_A": 3.47, "Voronoi_volume_A3": 12.1}, "nearest_atom_to_that_site_now_A": 1.73, "Cl_to_that_A": 1.73, "over_the_lowest_form_eV": {"r²SCAN": 0.0}}, {"form": "B", "Cl": {"height_A": -3.05, "neighbours_A": {"Cu": [2.29, 2.36, 2.39, 2.47, 2.63, 2.67]}, "next_atom_beyond_those_A": 3.0, "Voronoi_volume_A3": 15.1, "from_the_nearest_Cu_site_A": 1.26, "Bader_charge_e": -0.6}, "emptiest_Cu_site_before_it_was_emptied": {"height_A": -3.24, "neighbours_A": {"Cu": [2.49, 2.49, 2.49, 2.51, 2.52, 2.52, 2.52, 2.55, 2.55, 2.55, 2.56, 2.62]}, "next_atom_beyond_those_A": 3.53, "Voronoi_volume_A3": 11.4}, "nearest_atom_to_that_site_now_A": 1.26, "Cl_to_that_A": 1.26, "over_the_lowest_form_eV": {"r²SCAN": 0.18}}, {"form": "C", "Cl": {"height_A": -3.06, "neighbours_A": {"Cu": [2.35, 2.35, 2.38, 2.38, 2.59, 2.8, 2.92]}, "next_atom_beyond_those_A": 2.96, "Voronoi_volume_A3": 15.2, "from_the_nearest_Cu_site_A": 1.13, "Bader_charge_e": -0.6}, "emptiest_Cu_site_before_it_was_emptied": {"height_A": -3.15, "neighbours_A": {"Cu": [2.49, 2.51, 2.51, 2.51, 2.52, 2.53, 2.53, 2.55, 2.56, 2.56, 2.56, 2.69]}, "next_atom_beyond_those_A": 3.42, "Voronoi_volume_A3": 11.6}, "nearest_atom_to_that_site_now_A": 1.41, "Cl_to_that_A": 1.41, "over_the_lowest_form_eV": {"r²SCAN": 0.19}}, {"form": "D", "Cl": {"height_A": -2.44, "neighbours_A": {"Cu": [2.34, 2.4, 2.4, 2.61, 2.69, 2.73, 2.78, 2.85]}, "next_atom_beyond_those_A": 3.08, "Voronoi_volume_A3": 15.0, "from_the_nearest_Cu_site_A": 0.81, "Bader_charge_e": -0.59}, "emptiest_Cu_site_before_it_was_emptied": {"height_A": -1.05, "neighbours_A": {"Cu": [2.44, 2.51, 2.53, 2.54, 2.54, 2.54, 2.57, 2.63, 2.69], "W": [2.64, 2.73, 2.88]}, "next_atom_beyond_those_A": 3.42, "Voronoi_volume_A3": 12.4}, "nearest_atom_to_that_site_now_A": 1.78, "Cl_to_that_A": 1.78, "over_the_lowest_form_eV": {"r²SCAN": 0.42}}, {"form": "E", "Cl": {"height_A": -3.09, "neighbours_A": {"Cu": [2.47, 2.48, 2.52, 2.57, 2.63, 2.63, 2.68, 2.69, 2.76, 2.78, 2.79, 2.81]}, "next_atom_beyond_those_A": 3.45, "Voronoi_volume_A3": 13.0, "from_the_nearest_Cu_site_A": 0.18, "Bader_charge_e": -0.6}, "emptiest_Cu_site_before_it_was_emptied": {"height_A": -1.17, "neighbours_A": {"Cu": [2.38, 2.38, 2.49, 2.52, 2.53, 2.53, 2.54, 2.67, 2.67], "W": [2.65, 2.65]}, "next_atom_beyond_those_A": 3.47, "Voronoi_volume_A3": 12.1}, "nearest_atom_to_that_site_now_A": 1.98, "Cl_to_that_A": 4.24, "over_the_lowest_form_eV": {"r²SCAN": 0.77}}, {"form": "F", "Cl": {"height_A": -3.07, "neighbours_A": {"Cu": [2.48, 2.5, 2.51, 2.52, 2.56, 2.58, 2.62, 2.66, 2.74, 2.74, 2.82, 2.87]}, "next_atom_beyond_those_A": 3.45, "Voronoi_volume_A3": 12.7, "from_the_nearest_Cu_site_A": 0.28, "Bader_charge_e": -0.61}, "emptiest_Cu_site_before_it_was_emptied": {"height_A": -3.22, "neighbours_A": {"Cu": [2.48, 2.48, 2.51, 2.51, 2.52, 2.52, 2.53, 2.53, 2.55, 2.56, 2.58, 2.59]}, "next_atom_beyond_those_A": 3.48, "Voronoi_volume_A3": 11.4}, "nearest_atom_to_that_site_now_A": 2.31, "Cl_to_that_A": 4.09, "over_the_lowest_form_eV": {"r²SCAN": 1.15}}], "lowest_form_over_the_lowest_state_of_Cl_here_eV": {"r²SCAN": 0.15, "PBEsol": 0.32, "RPBE": 0.25}, "main_hops": [{"hop": 1, "between_forms": ["C", "D"], "atoms_that_move_A": [["Cu", 2.6], ["Cu", 2.02], ["Cl", 1.48]], "Cl_at_the_top": {"height_A": -3.1, "neighbours_A": {"Cu": [2.34, 2.41, 2.43, 2.46, 2.52, 2.68, 2.71, 2.84, 2.94]}, "next_atom_beyond_those_A": 2.99, "Voronoi_volume_A3": 13.4, "Bader_charge_e": -0.61}, "top_over_its_two_ends_eV": {"r²SCAN": [0.82, 0.59]}, "top_over_the_lowest_form_eV": {"r²SCAN": 1.01}}, {"hop": 2, "between_forms": ["D", "E"], "atoms_that_move_A": [["Cu", 2.32]], "Cu_at_the_top": {"height_A": -1.04, "neighbours_A": {"Cu": [2.28, 2.35, 2.38, 2.75], "W": [2.56, 2.61], "Cl": [2.85]}, "next_atom_beyond_those_A": 2.94, "Voronoi_volume_A3": 14.6, "Bader_charge_e": -0.07}, "top_over_its_two_ends_eV": {"r²SCAN": [0.82, 0.48]}, "top_over_the_lowest_form_eV": {"r²SCAN": 1.24}}, {"hop": 3, "between_forms": ["one that isn't listed", "one that isn't listed"], "atoms_that_move_A": [["Cu", 2.63], ["Cl", 1.5]], "Cl_at_the_top": {"height_A": -3.17, "neighbours_A": {"Cu": [2.2, 2.47, 2.5, 2.6, 2.64, 2.66, 2.66, 2.68, 2.71, 2.75, 2.79]}, "next_atom_beyond_those_A": 3.43, "Voronoi_volume_A3": 12.7, "Bader_charge_e": -0.62}, "top_over_the_lowest_form_eV": {"r²SCAN": 1.36}}, {"hop": 4, "between_forms": ["B", "one that isn't listed"], "atoms_that_move_A": [["Cu", 2.77], ["Cl", 1.25]], "Cl_at_the_top": {"height_A": -3.04, "neighbours_A": {"Cu": [2.19, 2.4, 2.47, 2.48, 2.76, 2.76, 2.78, 2.79, 2.79, 2.93, 2.97]}, "next_atom_beyond_those_A": 3.32, "Voronoi_volume_A3": 13.4, "Bader_charge_e": -0.61}, "top_over_the_lowest_form_eV": {"r²SCAN": 1.37}}, {"hop": 5, "between_forms": ["one that isn't listed", "one that isn't listed"], "atoms_that_move_A": [["Cu", 2.73], ["Cl", 1.28]], "Cl_at_the_top": {"height_A": -3.11, "neighbours_A": {"Cu": [2.2, 2.42, 2.46, 2.48, 2.68, 2.69, 2.75, 2.81, 2.86, 2.87, 2.9]}, "next_atom_beyond_those_A": 3.39, "Voronoi_volume_A3": 13.2, "Bader_charge_e": -0.61}, "top_over_the_lowest_form_eV": {"r²SCAN": 1.37}}, {"hop": 6, "between_forms": ["B", "F"], "atoms_that_move_A": [["Cu", 2.31], ["Cl", 1.11]], "Cl_at_the_top": {"height_A": -3.14, "neighbours_A": {"Cu": [2.35, 2.46, 2.49, 2.49, 2.5, 2.61, 2.75, 2.88, 2.89, 2.93]}, "next_atom_beyond_those_A": 3.02, "Voronoi_volume_A3": 13.4, "Bader_charge_e": -0.61}, "top_over_its_two_ends_eV": {"r²SCAN": [1.19, 0.22]}, "top_over_the_lowest_form_eV": {"r²SCAN": 1.37}}], "lowest_route_along_[-101]": {"hops_in_a_repeat": 25, "repeat_A": {"[-101]": 12.64, "[1-21]": 0.0}, "highest_hop": 6, "migration_barrier_eV": {"r²SCAN": 1.37, "PBEsol": 1.45, "RPBE": 1.09}}, "lowest_route_along_[1-21]": {"hops_in_a_repeat": 8, "repeat_A": {"[-101]": 0.0, "[1-21]": 4.38}, "highest_hop": 2, "migration_barrier_eV": {"r²SCAN": 1.24, "PBEsol": 1.32, "RPBE": 1.01}}}, {"defect": "Cl as an interstitial, or on a site beside an interstitial Cu atom", "searched": {"PET-MAD": {"starts": 196, "forms": 64, "paths": 611}, "r²SCAN": {"forms": 20, "paths": 21, "further_tops_looked_at": 57}}, "forms": [{"form": "A", "Cl": {"height_A": -1.88, "neighbours_A": {"Cu": [2.13, 2.2, 2.2, 2.21, 2.22]}, "next_atom_beyond_those_A": 2.55, "Voronoi_volume_A3": 10.8, "from_the_nearest_Cu_site_A": 1.28, "Bader_charge_e": -0.69}, "host_atoms_well_off_their_sites": 1, "over_the_lowest_form_eV": {"r²SCAN": 0.0}}, {"form": "B", "Cl": {"height_A": -2.1, "neighbours_A": {"Cu": [2.13, 2.14, 2.14, 2.26, 2.28, 2.55, 2.55]}, "next_atom_beyond_those_A": 2.99, "Voronoi_volume_A3": 10.6, "from_the_nearest_Cu_site_A": 1.51, "Bader_charge_e": -0.69}, "over_the_lowest_form_eV": {"r²SCAN": 0.08}}, {"form": "C", "Cl": {"height_A": -2.09, "neighbours_A": {"Cu": [2.13, 2.14, 2.14, 2.25, 2.28, 2.54, 2.55]}, "next_atom_beyond_those_A": 2.99, "Voronoi_volume_A3": 10.6, "from_the_nearest_Cu_site_A": 1.52, "Bader_charge_e": -0.69}, "over_the_lowest_form_eV": {"r²SCAN": 0.08}}, {"form": "D", "Cl": {"height_A": -4.07, "neighbours_A": {"Cu": [2.12, 2.15, 2.21, 2.25, 2.3, 2.52, 2.64, 2.74]}, "next_atom_beyond_those_A": 3.03, "Voronoi_volume_A3": 10.7, "from_the_nearest_Cu_site_A": 1.14, "Bader_charge_e": -0.67}, "host_atoms_well_off_their_sites": 1, "over_the_lowest_form_eV": {"r²SCAN": 0.39}}, {"form": "E", "Cl": {"height_A": -4.21, "neighbours_A": {"Cu": [2.11, 2.13, 2.17, 2.26, 2.28, 2.46, 2.63]}, "next_atom_beyond_those_A": 2.84, "Voronoi_volume_A3": 10.5, "from_the_nearest_Cu_site_A": 1.28, "Bader_charge_e": -0.68}, "host_atoms_well_off_their_sites": 1, "over_the_lowest_form_eV": {"r²SCAN": 0.49}}], "lowest_form_over_the_lowest_state_of_Cl_here_eV": {"r²SCAN": 2.04, "PBEsol": 2.18, "RPBE": 1.61}, "main_hops": [{"hop": 1, "between_forms": ["A", "A"], "atoms_that_move_A": [["Cl", 2.62], ["Cu", 0.9]], "Cl_at_the_top": {"height_A": -2.09, "neighbours_A": {"Cu": [2.09, 2.1, 2.24, 2.34, 2.41, 2.48]}, "next_atom_beyond_those_A": 2.79, "Voronoi_volume_A3": 11.1, "Bader_charge_e": -0.65}, "top_over_its_two_ends_eV": {"r²SCAN": [0.47, 0.47]}, "top_over_the_lowest_form_eV": {"r²SCAN": 0.47}}, {"hop": 2, "between_forms": ["one that isn't listed", "one that isn't listed"], "atoms_that_move_A": [["Cl", 2.15], ["Cu", 1.22]], "Cl_at_the_top": {"height_A": -4.23, "neighbours_A": {"Cu": [2.08, 2.11, 2.13, 2.24]}, "next_atom_beyond_those_A": 2.68, "Voronoi_volume_A3": 11.2, "Bader_charge_e": -0.63}, "top_over_the_lowest_form_eV": {"r²SCAN": 0.53}}, {"hop": 3, "between_forms": ["E", "one that isn't listed"], "atoms_that_move_A": [["Cl", 1.39], ["Cu", 1.01]], "Cl_at_the_top": {"height_A": -4.22, "neighbours_A": {"Cu": [2.13, 2.15, 2.17, 2.24, 2.25, 2.28]}, "next_atom_beyond_those_A": 2.8, "Voronoi_volume_A3": 10.4, "Bader_charge_e": -0.69}, "top_over_the_lowest_form_eV": {"r²SCAN": 0.54}}, {"hop": 4, "between_forms": ["D", "E"], "atoms_that_move_A": [["Cl", 1.21], ["Cu", 0.92]], "Cl_at_the_top": {"height_A": -4.21, "neighbours_A": {"Cu": [2.1, 2.11, 2.24, 2.33, 2.43, 2.55, 2.61]}, "next_atom_beyond_those_A": 2.84, "Voronoi_volume_A3": 11.0, "Bader_charge_e": -0.64}, "top_over_its_two_ends_eV": {"r²SCAN": [0.19, 0.08]}, "top_over_the_lowest_form_eV": {"r²SCAN": 0.57}}, {"hop": 5, "between_forms": ["one that isn't listed", "one that isn't listed"], "atoms_that_move_A": [["Cl", 1.23], ["Cu", 0.86]], "Cl_at_the_top": {"height_A": -4.32, "neighbours_A": {"Cu": [2.1, 2.11, 2.21, 2.23]}, "next_atom_beyond_those_A": 2.48, "Voronoi_volume_A3": 11.0, "Bader_charge_e": -0.64}, "top_over_the_lowest_form_eV": {"r²SCAN": 0.58}}], "lowest_route_along_[-101]": {"hops_in_a_repeat": 18, "repeat_A": {"[-101]": 12.64, "[1-21]": 4.38}, "highest_hop": 5, "migration_barrier_eV": {"r²SCAN": 0.58, "PBEsol": 0.59, "RPBE": 0.41}}, "lowest_route_along_[1-21]": {"hops_in_a_repeat": 2, "repeat_A": {"[-101]": 0.0, "[1-21]": 4.38}, "highest_hop": 1, "migration_barrier_eV": {"r²SCAN": 0.47, "PBEsol": 0.5, "RPBE": 0.34}}}], "result": {"in the perfect crystal": {"carried_in_r²SCAN_by": "Cl in place of Cu, with one Cu vacancy", "activation_energy_eV": {"r²SCAN": 1.44, "PBEsol": 1.6, "RPBE": 1.24}}, "along [-101]": {"carried_in_r²SCAN_by": "Cl in place of Cu, with one Cu vacancy", "activation_energy_eV": {"r²SCAN": 1.52, "PBEsol": 1.77, "RPBE": 1.34}}, "along [1-21]": {"carried_in_r²SCAN_by": "Cl in place of Cu, with one Cu vacancy", "activation_energy_eV": {"r²SCAN": 1.39, "PBEsol": 1.64, "RPBE": 1.26}}, "segregation_energy_eV_negative_if_bound": {"r²SCAN": -0.2, "PBEsol": -0.29, "RPBE": -0.29}, "easiest_top_over_the_lowest_state_in_the_perfect_crystal_eV": {"r²SCAN": 1.19, "PBEsol": 1.35, "RPBE": 0.97}, "easiest_direction_less_the_perfect_crystal_eV": {"r²SCAN": -0.05, "PBEsol": 0.04, "RPBE": 0.02}, "agreement": "In r²SCAN, PBEsol and RPBE the difference is within 0.05 eV of zero.", "with_the_segregation_energy_counted": {"about": "That difference plus the segregation energy is the change in the activation energy of the flux of Cl, while it's dilute and in equilibrium with the perfect crystal. A strongly bound one soon fills its sites, and then gains less.", "easiest_direction_less_the_perfect_crystal_eV": {"r²SCAN": -0.25, "PBEsol": -0.24, "RPBE": -0.28}, "agreement": "The methods agree on the sign. In r²SCAN, PBEsol and RPBE that flux has a lower activation energy along the interface. They span 0.04 eV, or 14% of the largest."}, "second_code": "On the same structures and the relaxations' k-points, r²SCAN gives the easiest route a migration barrier of 1.20 eV in our DFT code and 1.17 eV in VASP, 2% apart.", "log10_rates": {"about": "The common logarithm of (kT/h) exp(−E/kT), per second, with that activation energy as E. The prefactor is assumed, and entropies and correlation are left out, so it may be off by a few powers of ten.", "at_100_C": {"easiest direction": {"r²SCAN": -5.9, "PBEsol": -9.3, "RPBE": -4.1, "spread": 5.2}, "perfect crystal": {"r²SCAN": -6.6, "PBEsol": -8.7, "RPBE": -3.9, "spread": 4.8}}, "at_400_C": {"easiest direction": {"r²SCAN": 2.7, "PBEsol": 0.9, "RPBE": 3.7, "spread": 2.8}, "perfect crystal": {"r²SCAN": 2.4, "PBEsol": 1.2, "RPBE": 3.9, "spread": 2.7}}}}, "structures": {"of": "Cl in place of Cu, with one Cu vacancy, at the interface, relaxed in r²SCAN", "cell_A": [[0.0, 8.7579, 0.0], [-12.641, 0.0, 0.0], [0.0, 0.7303, 21.6054]], "interface_at_z_A": 10.8, "symbols": "W W W W W W W W W W W W W W W W Cu Cu Cu Cu Cu Cu Cu Cu Cu Cu Cu Cu Cu Cu Cu Cu Cu Cu Cu Cu W W W W W W W W W W W W W W W W W W W W W W W W W W W W W W W W W W W W W W W W W W W W W W W W Cu Cu Cu Cu Cu Cu Cu Cu Cu Cu Cu Cu Cu Cu Cu Cu Cu Cu Cu Cu Cu Cu Cu Cu Cu Cu Cu Cu Cu Cu Cu Cu Cu Cu Cu Cu Cu Cu Cu Cu Cu Cu Cu Cu Cu Cu Cu Cu Cu Cu Cu Cu Cu Cu Cu Cu Cu Cu Cu Cu Cu Cu Cu Cu Cu Cu Cu Cu Cu Cu Cu Cu Cu Cu Cu Cu Cu Cu Cu Cu Cu Cu Cu Cu Cu Cu Cu Cu Cu Cu Cu Cu Cu Cu Cu Cu Cu Cu Cl", "lowest_form_A": [[-3.16, 2.19, 18.68], [-1.58, 4.4, 18.65], [-0.01, 2.21, 18.65], [-11.07, 4.38, 18.68], [-9.49, 2.15, 18.69], [-7.91, 4.32, 18.69], [-6.33, 2.13, 18.69], [-4.74, 4.34, 18.69], [-3.16, 6.56, 18.68], [-1.58, 8.78, 18.65], [-0.01, 6.59, 18.65], [-11.07, 8.76, 18.68], [-9.49, 6.53, 18.69], [-7.91, 8.7, 18.69], [-6.33, 6.51, 18.69], [-4.74, 8.72, 18.69], [-3.97, 3.23, 20.98], [-5.22, 1.21, 20.97], [-1.44, 2.96, 20.85], [-2.72, 0.88, 20.92], [-11.51, 3.06, 20.92], [-0.15, 0.77, 20.85], [-9.02, 3.4, 20.97], [-10.26, 1.04, 20.98], [-6.48, 3.5, 20.92], [-7.76, 1.31, 20.92], [-3.97, 7.61, 20.98], [-5.22, 5.59, 20.97], [-1.44, 7.33, 20.85], [-2.72, 5.25, 20.92], [-11.51, 7.44, 20.92], [-0.15, 5.14, 20.85], [-9.02, 7.78, 20.97], [-10.26, 5.42, 20.98], [-6.48, 7.88, 20.92], [-7.76, 5.69, 20.92], [-11.04, 2.17, 11.92], [-9.46, 4.34, 11.94], [-7.88, 2.14, 11.94], [-6.34, 4.35, 11.99], [-4.73, 2.16, 11.9], [-3.1, 4.41, 11.93], [-1.54, 2.2, 11.93], [0.02, 4.39, 11.93], [0.01, 2.19, 14.16], [-11.05, 4.37, 14.17], [-9.47, 2.16, 14.18], [-7.9, 4.35, 14.19], [-6.3, 2.16, 14.17], [-4.73, 4.36, 14.17], [-3.16, 2.19, 14.15], [-1.56, 4.38, 14.17], [-1.58, 2.19, 16.42], [0.01, 4.38, 16.42], [-11.05, 2.18, 16.43], [-9.48, 4.35, 16.44], [-7.9, 2.15, 16.45], [-6.31, 4.34, 16.44], [-4.74, 2.17, 16.43], [-3.16, 4.37, 16.43], [-11.04, 6.55, 11.92], [-9.47, 8.72, 11.93], [-7.89, 6.52, 11.95], [-6.3, 8.73, 11.93], [-4.71, 6.59, 11.91], [-3.14, 8.77, 11.9], [-1.56, 6.59, 11.92], [0.03, 8.77, 11.92], [0.02, 6.57, 14.17], [-11.05, 8.75, 14.17], [-9.47, 6.55, 14.18], [-7.89, 8.72, 14.18], [-6.31, 6.54, 14.18], [-4.73, 8.74, 14.16], [-3.15, 6.56, 14.16], [-1.57, 8.76, 14.16], [-1.58, 6.57, 16.42], [0.01, 8.76, 16.42], [-11.05, 6.56, 16.43], [-9.47, 8.73, 16.44], [-7.89, 6.53, 16.44], [-6.31, 8.72, 16.44], [-4.74, 6.55, 16.43], [-3.16, 8.75, 16.42], [-2.72, 1.72, 1.38], [-4.0, 3.98, 1.42], [-0.17, 1.69, 1.34], [-1.45, 3.88, 1.34], [-10.26, 1.79, 1.42], [-11.54, 3.92, 1.38], [-7.75, 1.88, 1.44], [-9.0, 4.03, 1.45], [-5.26, 1.84, 1.44], [-6.51, 4.06, 1.44], [-7.77, 3.27, 3.52], [-9.03, 1.07, 3.5], [-5.26, 3.26, 3.5], [-6.51, 1.08, 3.52], [-2.72, 3.21, 3.44], [-3.98, 1.04, 3.46], [-0.19, 3.2, 3.41], [-1.45, 1.0, 3.41], [-10.3, 3.24, 3.48], [-11.57, 1.02, 3.44], [-6.52, 2.53, 5.58], [-7.78, 0.34, 5.58], [-3.98, 2.48, 5.51], [-5.24, 0.31, 5.55], [-1.45, 2.45, 5.48], [-2.71, 0.26, 5.5], [-11.59, 2.47, 5.5], [-0.21, 0.26, 5.5], [-9.05, 2.52, 5.57], [-10.32, 0.3, 5.54], [-5.24, 1.78, 7.59], [-6.52, 4.02, 7.65], [-2.72, 1.67, 7.55], [-3.95, 3.91, 7.55], [-0.23, 1.66, 7.58], [-1.46, 3.85, 7.57], [-10.35, 1.77, 7.59], [-11.6, 3.9, 7.56], [-7.78, 1.86, 7.66], [-9.06, 4.02, 7.62], [-3.98, 0.95, 9.6], [-1.49, 0.69, 9.73], [-2.58, 2.93, 9.63], [-11.58, 0.92, 9.64], [-0.14, 3.0, 9.7], [-9.08, 1.29, 9.69], [-10.33, 3.3, 9.64], [-6.5, 1.39, 9.72], [-7.84, 3.56, 9.75], [-2.72, 6.1, 1.38], [-4.0, 8.35, 1.42], [-0.17, 6.07, 1.35], [-1.44, 8.26, 1.34], [-10.26, 6.17, 1.42], [-11.54, 8.3, 1.38], [-7.75, 6.25, 1.44], [-9.0, 8.41, 1.44], [-5.26, 6.22, 1.44], [-6.51, 8.44, 1.44], [-7.77, 7.65, 3.51], [-9.03, 5.45, 3.5], [-5.25, 7.64, 3.5], [-6.51, 5.46, 3.52], [-2.72, 7.59, 3.44], [-3.99, 5.42, 3.48], [-0.19, 7.58, 3.42], [-1.45, 5.38, 3.42], [-10.3, 7.62, 3.48], [-11.56, 5.4, 3.44], [-6.51, 6.91, 5.58], [-7.78, 4.72, 5.58], [-3.98, 6.86, 5.54], [-5.25, 4.7, 5.58], [-1.46, 6.83, 5.49], [-2.71, 4.65, 5.5], [-11.59, 6.85, 5.5], [-0.2, 4.64, 5.48], [-9.05, 6.9, 5.56], [-10.31, 4.68, 5.53], [-5.23, 6.17, 7.64], [-6.53, 8.42, 7.63], [-2.71, 6.04, 7.58], [-3.97, 8.28, 7.59], [-0.23, 6.04, 7.57], [-1.48, 8.21, 7.6], [-10.35, 6.15, 7.58], [-11.63, 8.27, 7.57], [-7.79, 6.23, 7.63], [-9.07, 8.4, 7.62], [-2.89, 7.24, 9.71], [-5.32, 7.78, 9.65], [-1.48, 5.13, 9.71], [-11.58, 5.32, 9.64], [-0.22, 7.35, 9.69], [-9.1, 5.66, 9.7], [-10.34, 7.68, 9.63], [-6.61, 5.77, 9.72], [-7.83, 7.97, 9.75], [-4.72, 4.02, 10.13]], "top_of_the_easiest_route_A": [[-3.16, 2.19, 18.68], [-1.58, 4.4, 18.65], [-0.01, 2.21, 18.65], [-11.07, 4.38, 18.68], [-9.49, 2.15, 18.69], [-7.91, 4.32, 18.69], [-6.33, 2.13, 18.69], [-4.74, 4.34, 18.69], [-3.16, 6.56, 18.68], [-1.58, 8.78, 18.65], [-0.01, 6.59, 18.65], [-11.07, 8.76, 18.68], [-9.49, 6.53, 18.69], [-7.91, 8.7, 18.69], [-6.33, 6.51, 18.69], [-4.74, 8.72, 18.69], [-3.97, 3.23, 20.98], [-5.22, 1.21, 20.97], [-1.44, 2.96, 20.85], [-2.72, 0.88, 20.92], [-11.51, 3.06, 20.92], [-0.15, 0.77, 20.85], [-9.02, 3.4, 20.97], [-10.26, 1.04, 20.98], [-6.48, 3.5, 20.92], [-7.76, 1.31, 20.92], [-3.97, 7.61, 20.98], [-5.22, 5.59, 20.97], [-1.44, 7.33, 20.85], [-2.72, 5.25, 20.92], [-11.51, 7.44, 20.92], [-0.15, 5.14, 20.85], [-9.02, 7.78, 20.97], [-10.26, 5.42, 20.98], [-6.48, 7.88, 20.92], [-7.76, 5.69, 20.92], [-11.04, 2.21, 11.86], [-9.51, 4.37, 11.94], [-7.92, 2.14, 11.95], [-6.38, 4.31, 11.96], [-4.78, 2.14, 11.95], [-3.18, 4.36, 11.91], [-1.6, 2.19, 11.92], [-0.02, 4.39, 11.92], [-0.01, 2.19, 14.14], [-11.08, 4.37, 14.17], [-9.5, 2.17, 14.17], [-7.92, 4.34, 14.19], [-6.34, 2.14, 14.2], [-4.76, 4.34, 14.17], [-3.17, 2.17, 14.16], [-1.6, 4.37, 14.16], [-1.59, 2.19, 16.42], [-0.01, 4.38, 16.42], [-11.07, 2.18, 16.43], [-9.49, 4.35, 16.44], [-7.91, 2.15, 16.45], [-6.33, 4.34, 16.45], [-4.75, 2.16, 16.44], [-3.17, 4.36, 16.43], [-11.09, 6.57, 11.93], [-9.51, 8.72, 11.94], [-7.92, 6.53, 11.97], [-6.34, 8.7, 11.97], [-4.75, 6.52, 11.94], [-3.18, 8.74, 11.91], [-1.6, 6.57, 11.91], [-0.02, 8.77, 11.92], [-0.02, 6.57, 14.16], [-11.08, 8.76, 14.16], [-9.5, 6.55, 14.19], [-7.92, 8.72, 14.19], [-6.34, 6.53, 14.19], [-4.75, 8.72, 14.18], [-3.18, 6.55, 14.16], [-1.6, 8.75, 14.16], [-1.59, 6.57, 16.42], [-0.01, 8.76, 16.42], [-11.07, 6.56, 16.43], [-9.49, 8.73, 16.44], [-7.91, 6.53, 16.45], [-6.33, 8.72, 16.45], [-4.75, 6.54, 16.44], [-3.17, 8.74, 16.43], [-2.68, 1.74, 1.38], [-3.96, 4.0, 1.42], [-0.14, 1.71, 1.35], [-1.41, 3.9, 1.34], [-10.22, 1.8, 1.42], [-11.5, 3.94, 1.38], [-7.71, 1.89, 1.43], [-8.96, 4.05, 1.44], [-5.22, 1.86, 1.45], [-6.47, 4.08, 1.44], [-7.7, 3.3, 3.51], [-8.96, 1.1, 3.5], [-5.18, 3.29, 3.51], [-6.44, 1.1, 3.5], [-2.64, 3.24, 3.43], [-3.91, 1.08, 3.47], [-0.12, 3.23, 3.41], [-1.38, 1.04, 3.41], [-10.23, 3.27, 3.46], [-11.49, 1.06, 3.44], [-6.42, 2.54, 5.55], [-7.67, 0.37, 5.58], [-3.88, 2.54, 5.53], [-5.13, 0.37, 5.57], [-1.35, 2.5, 5.47], [-2.6, 0.32, 5.49], [-11.47, 2.51, 5.51], [-0.09, 0.32, 5.48], [-8.95, 2.55, 5.56], [-10.21, 0.35, 5.54], [-5.08, 1.82, 7.62], [-2.55, 1.77, 7.55], [-3.76, 4.02, 7.58], [-0.06, 1.72, 7.56], [-1.28, 3.92, 7.54], [-10.22, 1.83, 7.66], [-11.48, 3.93, 7.58], [-7.73, 1.83, 7.65], [-9.04, 4.08, 7.53], [-3.8, 1.24, 9.66], [-4.96, 3.55, 9.81], [-1.31, 0.88, 9.66], [-2.5, 3.21, 9.61], [-11.47, 0.83, 9.67], [0.01, 2.98, 9.7], [-9.03, 1.08, 9.68], [-8.67, 3.33, 9.76], [-6.41, 1.44, 9.79], [-2.68, 6.13, 1.38], [-3.96, 8.38, 1.42], [-0.14, 6.09, 1.34], [-1.41, 8.28, 1.35], [-10.23, 6.19, 1.41], [-11.5, 8.32, 1.38], [-7.71, 6.27, 1.43], [-8.96, 8.43, 1.43], [-5.22, 6.24, 1.44], [-6.47, 8.46, 1.43], [-7.7, 7.68, 3.51], [-8.97, 5.49, 3.47], [-5.18, 7.67, 3.5], [-6.44, 5.49, 3.51], [-2.65, 7.62, 3.44], [-3.91, 5.46, 3.46], [-0.12, 7.61, 3.41], [-1.38, 5.42, 3.41], [-10.22, 7.65, 3.47], [-11.5, 5.44, 3.42], [-6.4, 6.95, 5.58], [-7.7, 4.77, 5.52], [-3.87, 6.92, 5.54], [-5.13, 4.75, 5.55], [-1.34, 6.88, 5.48], [-2.6, 4.71, 5.49], [-11.48, 6.9, 5.5], [-0.09, 4.69, 5.47], [-8.95, 6.93, 5.56], [-10.24, 4.74, 5.5], [-5.06, 6.32, 7.64], [-6.37, 8.48, 7.66], [-2.53, 6.15, 7.56], [-3.79, 8.41, 7.6], [-0.04, 6.09, 7.57], [-1.28, 8.29, 7.55], [-10.22, 6.17, 7.6], [-11.46, 8.31, 7.57], [-7.66, 6.34, 7.62], [-8.96, 8.41, 7.61], [-3.74, 5.6, 9.65], [-5.02, 7.96, 9.73], [-1.22, 5.22, 9.66], [-2.51, 7.59, 9.62], [-11.17, 5.02, 9.75], [0.01, 7.3, 9.72], [-8.8, 5.67, 9.69], [-10.17, 7.57, 9.65], [-6.28, 5.9, 9.85], [-7.63, 7.93, 9.74], [-6.49, 4.04, 8.07]]}, "run_times": ["search for forms and paths on the learned potential PET-MAD, 33 runs (107 to 185 atoms): 2 to 3,382 s each on 8 vCPUs (AMD EPYC, AMD EPYC 9755, Intel Xeon).", "search for forms and paths on the learned potential PET-MAD, 4 runs (183 to 185 atoms): 2 to 10,890 s each on 16 vCPUs (AMD EPYC, AMD EPYC 9755).", "force constants on the learned potential PET-MAD, from which DFT's optimiser starts, 28 runs (183 to 185 atoms): 54 to 434 s each on 8 vCPUs (AMD EPYC, AMD EPYC 9755, Intel Xeon).", "r²SCAN relaxations of forms, paths and saddles in our DFT code, 36 runs (183 to 185 atoms): 20 to 404 s each on one H100.", "r²SCAN single point, with a search for lower electronic states, in our DFT code, 32 runs (107 to 185 atoms): 32 to 86 s each on one H100.", "PBEsol stresses of the perfect crystal, for its lattice, in our DFT code (1 atoms): 4 s on 16 vCPUs (AMD EPYC).", "PBEsol single point, with a search for lower electronic states, in our DFT code, 15 runs (183 to 185 atoms): 27 to 38 s each on one H100.", "RPBE stresses of the perfect crystal, for its lattice, in our DFT code (1 atoms): 5 s on 16 vCPUs (AMD EPYC).", "RPBE single point, with a search for lower electronic states, in our DFT code, 15 runs (183 to 185 atoms): 28 to 36 s each on one H100.", "r²SCAN single point, with a search for lower electronic states, in our DFT code (184 atoms): 59 s on one H200.", "r²SCAN relaxations of forms, paths and saddles in our DFT code, 5 runs (107 to 108 atoms): 131 to 845 s each on 8 vCPUs (AMD EPYC, Intel Xeon).", "PBEsol single point, with a search for lower electronic states, in our DFT code, 4 runs (107 to 108 atoms): 364 to 733 s each on 8 vCPUs (AMD EPYC, Intel Xeon).", "RPBE single point, with a search for lower electronic states, in our DFT code, 4 runs (107 to 108 atoms): 389 to 1,819 s each on 8 vCPUs (AMD EPYC, AMD EPYC 9755, Intel Xeon).", "r²SCAN single point, with a search for lower electronic states, in our DFT code (108 atoms): 371 s on 16 vCPUs (AMD EPYC)."]}